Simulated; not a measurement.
{"formula": "V6O13", "space_group": "C2/m", "property": "the elastic constants, and the bulk, shear and Young's moduli", "method": {"name": "small strains, starting from the crystal as relaxed in r²SCAN+D4", "program": "our DFT code", "run_in": "r²SCAN+D4", "as_run": ["Our DFT code strained the relaxed crystal, in r²SCAN+D4."], "in_general": "The cell is strained slightly along each independent direction, its atoms are relaxed, and the elastic constants are read from the stresses, in the ground state's own method and magnetic order. The moduli are Hill's means for a dense polycrystal at 0 K. They say how a perfect crystal gives at first, and nothing of when it yields or breaks. Our DFT code, VASP or ABINIT gives the forces and stresses, and our own scripts fit the constants to them. Outside our DFT code they also relax the atoms, and they correct VASP's stress for its cutoff.", "caveats": ["The ground state's runs didn't search the filling of the open d or f shell, so a state of lower energy, perhaps with a gap, may have been missed."]}, "notes": ["Our DFT code strained the relaxed crystal, in r²SCAN+D4."], "values": {"bulk_modulus_in_GPa": 188, "shear_modulus_in_GPa": 75, "Young's_modulus_in_GPa": 199}, "structure": {"cell": {"a": 11.845, "b": 3.649, "c": 10.105, "beta": 100.75}, "sites": [["V", "4i", 0.0878, 0, 0.6379], ["V", "4i", 0.1471, 0, -0.0007], ["V", "4i", 0.2101, 0, 0.3628], ["O", "2a", 0, 0, 0], ["O", "4i", 0.0629, 0, 0.4077], ["O", "4i", 0.1136, 0, 0.8038], ["O", "4i", 0.1766, 0, 0.198], ["O", "4i", 0.2515, 0, 0.5937], ["O", "4i", 0.32, 0, 0.999], ["O", "4i", 0.3794, 0, 0.3858]], "relaxed_in": "r²SCAN+D4", "starting_structure": "a measured one from the Crystallography Open Database"}, "notes_on_the_results": {"notes": ["Elastic constants in GPa (atoms relaxed under strains of about 2%, x along a and y in the plane of a and b): C₁₁ = 328, C₁₂ = 163, C₁₃ = 104, C₂₂ = 371, C₂₃ = 105, C₃₃ = 280, C₄₄ = 64.1, C₅₅ = 67.4, C₆₆ = 55.2, C₁₅ = 1.0, C₂₅ = −0.4, C₃₅ = 6.9, C₄₆ = −1.7.", "A polycrystal, by Hill's mean: bulk modulus 188 GPa, shear modulus 75.2 GPa, Young's modulus 199 GPa, Poisson's ratio 0.32.", "A scan of these strained cells with the program dftd4 found no sharp step in D4."]}, "run_times": {"this_calculation": ["Our DFT code, r²SCAN+D4 relaxation in a fixed cell for the elastic constants, 9 runs (19 atoms, 1,350 k-points, spin-polarised): from 5.1 min (4 steps) to 28 min (7 steps) on 16 vCPUs (AMD EPYC), summing to 2.2 h.", "dftd4, D4 dispersion coefficients under strain (19 atoms): 2 s on 4 vCPUs (AMD EPYC).", "Together these used 35 vCPU-hours."]}}